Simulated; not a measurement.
{"formula": "Sr2PdGa3Sn4", "space_group": "P-4m2", "property": "plasma frequency and Fermi velocity", "method": {"name": "r²SCAN", "program": "The DFT code and BoltzTraP2 26.3.1", "known_error": "In our tests on 28 metals, its plasma frequencies missed the measured ones by 13% in the median and were mostly too high, most of all in the magnets Fe and FeSn, at 1.7 and 2.6 times the measured."}, "notes": ["BoltzTraP2 interpolated the bands from 1350 irreducible k-points. The sums over the Fermi surface are at 300 K, without spin–orbit coupling. The plasma frequency is Drude's, unscreened. All electrons are taken to have one mean free path λ, which isn't calculated. Correlations that make electrons heavier are left out.", "The remaining notes are on the crystal's structure and ground state.", "r²SCAN puts grey tin, the reference for Sn, about 0.1 eV per atom too far below white tin, the metal (against the real difference in Mehl et al., arXiv:2010.07168). So a metal's formation energy can be about 0.1 eV too high for each Sn atom, as our fit to measured intermetallics also finds, with a wide scatter. That changes its energy above the hull only where elemental Sn is a competing phase."], "structure": {"cell": {"a": 4.84, "c": 10.822}, "sites": [["Sr", "2g", 0, 0.5, 0.2311], ["Pd", "1a", 0, 0, 0], ["Ga", "1b", 0.5, 0.5, 0], ["Ga", "2g", 0, 0.5, 0.6326], ["Sn", "1c", 0.5, 0.5, 0.5], ["Sn", "1d", 0, 0, 0.5], ["Sn", "2g", 0, 0.5, 0.879]], "relaxed_in": "r²SCAN", "starting_structure": "a calculated one from the Alexandria database"}, "values": {"plasma_frequency_eV": 4.38, "rms_fermi_velocity_1e5_m_per_s": 6.92, "resistivity_times_mean_free_path_1e-16_ohm_m2": 21.0, "lowest_plasma_frequency_eV": 1.55, "highest_plasma_frequency_eV": 5.25, "resistivity_times_mean_free_path_along_best_axis_1e-16_ohm_m2": 15.2, "resistivity_times_mean_free_path_along_worst_axis_1e-16_ohm_m2": 89.6}, "ground_state": {"method": "r²SCAN", "program": "dft", "energy_above_hull_meV_per_atom": 104, "magnetic_order": "none"}, "notes_on_the_results": {"notes": ["The plasma frequency is 5.25 eV in the ab plane and 1.55 along c, with a root mean square of 4.38. On their own k-mesh, these sums have 0.39 states per eV and atom at the Fermi level.", "The resistivity times λ is 15.2 × 10⁻¹⁶ Ω m² in the ab plane and 89.6 along c, with a harmonic mean of 21.0."]}, "run_times": {"this_property": ["r²SCAN single point with band energies (10 atoms, 192 k-points, bands at 40 k-points): 22 s on 4 vCPUs (AMD EPYC).", "r²SCAN single point with band energies, 8 runs (10 atoms, 192 k-points): from 15 s (bands at 92 k-points) to 61 s (bands at 1,350 k-points) on 16 vCPUs (AMD EPYC), summing to 4.4 min.", "BoltzTraP2, band interpolation and Boltzmann transport, 5 runs (10 atoms, 5 bands): from 6 s (40 irreducible k-points) to 16 s (1,350 irreducible k-points) on 4 vCPUs (Intel Xeon), summing to 47 s.", "Together these used 76 vCPU-minutes."]}}